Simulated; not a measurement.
{"series": "Core levels after adsorption of butyl compounds, BuX, on dried amorphous SiO₂, with strained, exposed Si and 1.4 free OH per nm²", "what_changes": "the head group X", "about": "These values are gathered from the members' own records, and the series may have further members that aren't given here. A pair of members is compared in the methods that have both. The methods disagree on it if two put it in opposite orders, each by more than any stated margin, and it's otherwise too close to tell if one is within that margin. Signs are counted likewise. A percentage is null where the mean size is within the margin. Agreement between methods doesn't show that they're right.", "quantities": [{"quantity": "shift of the named atom's line from the free molecule's, in eV", "methods_and_checks": ["Plane-wave PAW DFT in VASP 6.6.1, as the difference of total energies with and without a core hole, corrected on a surface for the hole's periodic images. Each functional takes the same structure, which r²SCAN+rVV10 in our DFT code relaxed, mostly from a learned potential's proposal. Each element's binding energies are tied to one measured line, so the functionals' agreement on their size shows little, and it's their changes between members that test them. The runs have a frozen core, and on our test molecules r²SCAN's 2p shifts of Al, Si, P and S were on average 6 to 7% larger than all-electron PySCF's, by up to 0.6 eV, and some metals' were off by as large a share or more. A small shift whose initial- and final-state parts nearly cancel can be off by a larger one. A member with unlike atoms of an element gives the sort that its note names. Unless the quantity names an element, that atom can be of another element from one member to the next, as the one that binds comes first. Outside metals each face has its own zero, its vacuum level, so a change of binding energy between faces includes that of their potentials, and spectra wouldn't show it as it stands. Members can differ in their site and coverage, and their own records have the known errors."], "members": [{"member": "BuNH2", "note": "1s of N in BuNH2, bonded to 2 H and C, and to Si of the surface; counted from free BuNH2's N bonded to 2 H and C; its sort is unchecked against measurements", "r²SCAN": 2.72, "HSE06": 2.75, "PBEsol": 2.64}, {"member": "BuOH", "note": "1s of O in BuOH, bonded to H and C, and to Si of the surface; counted from free BuOH's O bonded to H and C; its sort is unchecked against measurements", "r²SCAN": 2.39, "HSE06": 2.41, "PBEsol": 2.29}, {"member": "BuSH", "note": "2p3/2 of S in BuSH, bonded to H and C, and to Si of the surface; counted from free BuSH's S bonded to H and C; its sort is unchecked against measurements", "r²SCAN": 1.76, "HSE06": 1.81, "PBEsol": 1.66}, {"member": "BuPO3H2", "note": "2p3/2 of P in BuPO3H2, bonded to 3 O and C; counted from free BuPO3H2's P bonded to 3 O and C; its sort is unchecked against measurements", "r²SCAN": 1.36, "HSE06": 1.38, "PBEsol": 1.26}], "agreement": {"margin": 0.1, "all methods": {"on_each_member's_sign": {"agree": 4, "disagree": 0}, "on_each_pair's_order": {"agree": 6, "disagree": 0}}, "HSE06 against r²SCAN": {"on_each_member's_sign": {"agree": 4, "disagree": 0}, "on_each_pair's_order": {"agree": 6, "disagree": 0}, "mean_difference": 0.03, "mean_absolute_difference_as_percent_of_the_mean_size": 1.5, "mean_absolute_difference_in_changes_between_members_as_percent_of_their_mean_size": 2.1}, "PBEsol against r²SCAN": {"on_each_member's_sign": {"agree": 4, "disagree": 0}, "on_each_pair's_order": {"agree": 6, "disagree": 0}, "mean_difference": -0.095, "mean_absolute_difference_as_percent_of_the_mean_size": 4.6, "mean_absolute_difference_in_changes_between_members_as_percent_of_their_mean_size": 1.3}}}, {"quantity": "C 1s binding energy from the clean face's vacuum level, in eV", "methods_and_checks": ["Plane-wave PAW DFT in VASP 6.6.1, as the difference of total energies with and without a core hole, corrected on a surface for the hole's periodic images. Each functional takes the same structure, which r²SCAN+rVV10 in our DFT code relaxed, mostly from a learned potential's proposal. Each element's binding energies are tied to one measured line, so the functionals' agreement on their size shows little, and it's their changes between members that test them. The runs have a frozen core, and on our test molecules r²SCAN's 2p shifts of Al, Si, P and S were on average 6 to 7% larger than all-electron PySCF's, by up to 0.6 eV, and some metals' were off by as large a share or more. A small shift whose initial- and final-state parts nearly cancel can be off by a larger one. A member with unlike atoms of an element gives the sort that its note names. Unless the quantity names an element, that atom can be of another element from one member to the next, as the one that binds comes first. Outside metals each face has its own zero, its vacuum level, so a change of binding energy between faces includes that of their potentials, and spectra wouldn't show it as it stands. Members can differ in their site and coverage, and their own records have the known errors."], "members": [{"member": "BuNH2", "note": "1s of C in BuNH2, bonded to 2 H, N and C; its sort is unchecked against measurements", "r²SCAN": 292.52, "HSE06": 292.58, "PBEsol": 292.48}, {"member": "BuOH", "note": "1s of C in BuOH, bonded to 2 H, O and C; its sort is unchecked against measurements", "r²SCAN": 293.22, "HSE06": 293.33, "PBEsol": 293.13}, {"member": "BuSH", "note": "1s of C in BuSH, bonded to 2 H, C and S; its sort is unchecked against measurements", "r²SCAN": 292.16, "HSE06": 292.23, "PBEsol": 292.11}, {"member": "BuPO3H2", "note": "1s of C in BuPO3H2, bonded to 2 H, C and P; its sort is unchecked against measurements", "r²SCAN": 291.88, "HSE06": 291.97, "PBEsol": 291.89}], "agreement": {"margin": 0.1, "all methods": {"on_each_member's_sign": {"agree": 4, "disagree": 0}, "on_each_pair's_order": {"agree": 6, "disagree": 0}}, "HSE06 against r²SCAN": {"on_each_member's_sign": {"agree": 4, "disagree": 0}, "on_each_pair's_order": {"agree": 6, "disagree": 0}, "mean_difference": 0.0825, "mean_absolute_difference_as_percent_of_the_mean_size": 0.0, "mean_absolute_difference_in_changes_between_members_as_percent_of_their_mean_size": 3.9}, "PBEsol against r²SCAN": {"on_each_member's_sign": {"agree": 4, "disagree": 0}, "on_each_pair's_order": {"agree": 6, "disagree": 0}, "mean_difference": -0.0425, "mean_absolute_difference_as_percent_of_the_mean_size": 0.0, "mean_absolute_difference_in_changes_between_members_as_percent_of_their_mean_size": 7.1}}}, {"quantity": "shift from the substrate's own line, of a surface atom that the species has changed, in eV", "methods_and_checks": ["Plane-wave PAW DFT in VASP 6.6.1, as the difference of total energies with and without a core hole, corrected on a surface for the hole's periodic images. Each functional takes the same structure, which r²SCAN+rVV10 in our DFT code relaxed, mostly from a learned potential's proposal. Each element's binding energies are tied to one measured line, so the functionals' agreement on their size shows little, and it's their changes between members that test them. The runs have a frozen core, and on our test molecules r²SCAN's 2p shifts of Al, Si, P and S were on average 6 to 7% larger than all-electron PySCF's, by up to 0.6 eV, and some metals' were off by as large a share or more. A small shift whose initial- and final-state parts nearly cancel can be off by a larger one. A member with unlike atoms of an element gives the sort that its note names. Unless the quantity names an element, that atom can be of another element from one member to the next, as the one that binds comes first. Outside metals each face has its own zero, its vacuum level, so a change of binding energy between faces includes that of their potentials, and spectra wouldn't show it as it stands. Members can differ in their site and coverage, and their own records have the known errors."], "members": [{"member": "BuNH2", "note": "2p3/2 of surface Si bonded to 4 O, and to N of the species; its sort is unchecked against measurements", "r²SCAN": 0.41, "HSE06": 0.45, "PBEsol": 0.39}, {"member": "BuOH", "note": "2p3/2 of surface Si bonded to 4 O, and to O of the species; its sort is unchecked against measurements", "r²SCAN": 0.7, "HSE06": 0.74, "PBEsol": 0.66}, {"member": "BuSH", "note": "2p3/2 of surface Si bonded to 4 O, and to S of the species; its sort is unchecked against measurements", "r²SCAN": 0.42, "HSE06": 0.49, "PBEsol": 0.41}, {"member": "BuPO3H2", "note": "2p3/2 of surface Si bonded to 4 O, and to O of the species; its sort is unchecked against measurements", "r²SCAN": 0.81, "HSE06": 0.84, "PBEsol": 0.76}], "agreement": {"margin": 0.1, "all methods": {"on_each_member's_sign": {"agree": 4, "disagree": 0}, "on_each_pair's_order": {"agree": 4, "disagree": 0, "too_close_to_tell": 2}}, "HSE06 against r²SCAN": {"on_each_member's_sign": {"agree": 4, "disagree": 0}, "on_each_pair's_order": {"agree": 4, "disagree": 0, "too_close_to_tell": 2}, "mean_difference": 0.045, "mean_absolute_difference_as_percent_of_the_mean_size": 7.7, "mean_absolute_difference_in_changes_between_members_as_percent_of_their_mean_size": 8.1}, "PBEsol against r²SCAN": {"on_each_member's_sign": {"agree": 4, "disagree": 0}, "on_each_pair's_order": {"agree": 4, "disagree": 0, "too_close_to_tell": 2}, "mean_difference": -0.03, "mean_absolute_difference_as_percent_of_the_mean_size": 5.1, "mean_absolute_difference_in_changes_between_members_as_percent_of_their_mean_size": 9.5}}}, {"quantity": "O 1s binding energy from the clean face's vacuum level, in eV", "methods_and_checks": ["Plane-wave PAW DFT in VASP 6.6.1, as the difference of total energies with and without a core hole, corrected on a surface for the hole's periodic images. Each functional takes the same structure, which r²SCAN+rVV10 in our DFT code relaxed, mostly from a learned potential's proposal. Each element's binding energies are tied to one measured line, so the functionals' agreement on their size shows little, and it's their changes between members that test them. The runs have a frozen core, and on our test molecules r²SCAN's 2p shifts of Al, Si, P and S were on average 6 to 7% larger than all-electron PySCF's, by up to 0.6 eV, and some metals' were off by as large a share or more. A small shift whose initial- and final-state parts nearly cancel can be off by a larger one. A member with unlike atoms of an element gives the sort that its note names. Unless the quantity names an element, that atom can be of another element from one member to the next, as the one that binds comes first. Outside metals each face has its own zero, its vacuum level, so a change of binding energy between faces includes that of their potentials, and spectra wouldn't show it as it stands. Members can differ in their site and coverage, and their own records have the known errors."], "members": [{"member": "BuOH", "note": "1s of O in BuOH, bonded to H and C, and to Si of the surface; its sort is unchecked against measurements", "r²SCAN": 541.03, "HSE06": 541.05, "PBEsol": 541.0}, {"member": "BuPO3H2", "note": "1s of O in BuPO3H2, bonded to P, and to Si of the surface; its sort is unchecked against measurements", "r²SCAN": 539.08, "HSE06": 539.09, "PBEsol": 539.05}], "agreement": {"margin": 0.1, "all methods": {"on_each_member's_sign": {"agree": 2, "disagree": 0}, "on_each_pair's_order": {"agree": 1, "disagree": 0}}, "HSE06 against r²SCAN": {"on_each_member's_sign": {"agree": 2, "disagree": 0}, "on_each_pair's_order": {"agree": 1, "disagree": 0}, "mean_difference": 0.015, "mean_absolute_difference_as_percent_of_the_mean_size": 0.0, "mean_absolute_difference_in_changes_between_members_as_percent_of_their_mean_size": 0.5}, "PBEsol against r²SCAN": {"on_each_member's_sign": {"agree": 2, "disagree": 0}, "on_each_pair's_order": {"agree": 1, "disagree": 0}, "mean_difference": -0.03, "mean_absolute_difference_as_percent_of_the_mean_size": 0.0, "mean_absolute_difference_in_changes_between_members_as_percent_of_their_mean_size": 0.0}}}]}